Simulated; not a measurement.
{"formula": "B", "space_group": "P4_2/nnm", "property": "Bader charges", "method": {"name": "r²SCAN, with Bader's analysis of the density", "program": "our DFT code", "known_error": "In our tests on over 100 crystals, our DFT code's and VASP's mean charges of an element differed by 0.01 e in the median, and by about 0.3 e at most, in perchlorates, where our DFT code's match a calculation with all the electrons."}, "notes": ["Sites are numbered by element in the order of the structure's list, and are given only where an element's atoms differ by 0.05 e or more.", "A Bader charge is not an oxidation state: in a salt it's usually smaller, and in an alloy it also counts how the atoms share the space.", "Our own script averages the atoms' charges, and gives any maximum of the density on a bond between two like atoms of a non-metal or metalloid to those atoms.", "Electrons between the atoms, as in an electride, count as an atom's unless the density has a maximum there.", "The remaining notes are on the crystal's structure and ground state.", "A real form can lie above another if it is made at high pressure or temperature. DFT can also misrank two forms, as r²SCAN puts rutile above anatase, and hcp Co above bcc."], "caution": "The crystal's structure or ground state is in some doubt; see the notes after the results.", "values": {"mean_charges_e": {"B": 0.0}, "charges_of_unlike_sites_e": {"B1": -0.5, "B2": -0.14, "B3": 0.03, "B4": 0.0, "B5": 0.12}, "mean_basin_volumes_Å3": {"B": 7.7}}, "structure": {"origin_choice": 2, "cell": {"a": 8.84, "c": 4.928}, "sites": [["B", "2a", 0.25, 0.75, 0.25], ["B", "8m", 0.0042, 0.9958, 0.1748], ["B", "8m", 0.1212, 0.8788, 0.3576], ["B", "16n", 0.0218, 0.6673, 0.8381], ["B", "16n", 0.0798, 0.1639, 0.6552]], "relaxed_in": "r²SCAN", "starting_structure": "a calculated one from the Alexandria database"}, "ground_state": {"method": "r²SCAN", "program": "our DFT code", "energy_above_hull_meV_per_atom": 97, "magnetic_order": "none"}, "notes_on_the_results": {"notes": ["The remaining notes are on the crystal's structure and ground state.", "Another structure of this formula, a measured one (COD 9017847) in space group R-3m, lies 97 meV per atom below the crystal.", "The ground state's Fermi level lies about 1.0 eV below a gap of about 0.6 eV, with 6 holes between them for every 50 atoms."]}, "run_times": {"this_property": ["Our DFT code, r²SCAN single point with Bader charges (50 atoms, 250 k-points): 35 s on 16 vCPUs (AMD EPYC)."]}}